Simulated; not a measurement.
{"formula": "C10H11ClO4S", "space_group": "P2_1", "property": "band gap", "method": {"name": "HSE06, without phonons or spin–orbit coupling, but for the values that name the coupling", "program": "dft", "known_error": "In our tests on crystals of molecules or rare-gas atoms, HSE06's gap was 2 to 4.6 eV narrower than our G₀W₀'s and 3.8 narrower than one measured band gap, though 0.3 above one edge of absorption."}, "notes": ["HSE06's band edges were sought on its k-mesh, at points where the ground state's bands lie at or near their edges, and where its own levels pointed to a narrower gap. So a place that symmetry doesn't fix is usually taken from those bands, and is only rough.", "Coordinates of k are in the reciprocal axes of the conventional cell."], "structure": {"cell": {"a": 10.671, "b": 4.976, "c": 10.831, "beta": 111.9}, "sites": [["C", "2a", -0.0056, 0, 0.294], ["C", "2a", 0.0212, 0.1786, 0.8909], ["C", "2a", 0.0538, 0.8821, 0.2117], ["C", "2a", 0.0644, 0.1847, 0.3908], ["C", "2a", 0.185, 0.9569, 0.2276], ["C", "2a", 0.196, 0.252, 0.4054], ["C", "2a", 0.2574, 0.1404, 0.3245], ["C", "2a", 0.3285, 0.9369, 0.8504], ["C", "2a", 0.437, 0.9012, 0.794], ["C", "2a", 0.4389, 0.1068, 0.6919], ["H", "2a", 0.0246, -0.0149, 0.8442], ["H", "2a", 0.0176, 0.2735, 0.4543], ["H", "2a", 0.0278, 0.6463, 0.0382], ["H", "2a", 0.1081, 0.4469, 0.718], ["H", "2a", 0.1254, 0.2408, 0.9458], ["H", "2a", 0.2311, 0.8719, 0.1625], ["H", "2a", 0.2296, 0.941, 0.7698], ["H", "2a", 0.345, 0.1282, 0.9038], ["H", "2a", 0.3594, 0.1948, 0.3366], ["H", "2a", 0.4347, 0.0006, 0.6021], ["H", "2a", 0.4668, 0.7205, 0.2686], ["O", "2a", 0.2033, 0.672, 0.5545], ["O", "2a", 0.3267, 0.2887, 0.6643], ["O", "2a", 0.4108, 0.5454, 0.5157], ["O", "2a", 0.4789, 0.2254, 0.1737], ["S", "2a", 0.2888, 0.4698, 0.5331], ["Cl", "2a", 0.3298, 0.6764, 0.9624]], "relaxed_in": "r²SCAN+rVV10", "starting_structure": "a measured one from the Crystallography Open Database"}, "values": {"band_gap_eV": 5.04, "gap_type": "indirect, but nearly direct", "valence_top_at": "near k = (0, 0.43, 0)", "conduction_bottom_at": "zone-boundary point k = (0.5, 0.5, 0)", "least_direct_gap_eV": 5.05, "least_direct_gap_at": "near k = (0.5, 0.46, −0.04)", "band_gap_with_spin_orbit_eV": 5.04}, "ground_state": {"method": "r²SCAN+rVV10", "program": "dft", "energy_above_hull_meV_per_atom": 247, "band_gap_eV": 4.19, "magnetic_order": "none"}, "notes_on_the_results": {"notes": ["Spin–orbit coupling doesn't change the gap in r²SCAN on this structure, and so is taken not to change HSE06's.", "The remaining notes are on the crystal's structure and ground state.", "Its volume ends 6% smaller than in the measured structure from which it began. The calculation leaves out thermal and zero-point expansion."]}, "run_times": {"this_property": ["HSE06 single point with band energies (54 atoms, 12 k-points, bands at 9 k-points): 52 s on 16 vCPUs (AMD EPYC).", "r²SCAN single point, 2 runs (54 atoms): 6 s (24 k-points) and 60 s (72 k-points) on 16 vCPUs.", "r²SCAN single point with band energies, 3 runs (54 atoms, 24 k-points): from 25 s (bands at 25 k-points) to 55 s (bands at 73 k-points) on 16 vCPUs (Intel Xeon), summing to 1.8 min.", "r²SCAN+SOC single point with band energies (54 atoms, 24 k-points, with a search for the band edges over many further k-points): 2.0 min on 16 vCPUs (AMD EPYC).", "Together these used 91 vCPU-minutes.", "Of these, the runs added for a study of the band edges with spin–orbit coupling (methods run: r²SCAN, r²SCAN+SOC) used 77 vCPU-minutes.", "A calculation may also rest on runs that weren't added for it."]}}